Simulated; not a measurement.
{"formula": "TaOF3", "space_group": "Cmcm", "property": "refractive index and optical absorption", "method": {"name": "r²SCAN+rVV10 by independent particles, moved to HSE06's gap, without excitons, local fields, phonons or spin–orbit coupling", "program": "dft", "known_error": "In our tests on 54 crystals with direct gaps over 1.2 eV, it missed the refractive index measured below the gap by 3% on average, while Abbe numbers were about a quarter too high, and absorption near the edge was often only half the measured."}, "notes": ["Local fields would lower the index and the absorption most for light polarised perpendicular to its layers. In our tests on four layered semiconductors, that index less the one within the layers was 0.2 to 0.6 too high, so a large birefringence may be half the real one, and a small one many times too small or of the wrong sign.", "The onsets share the error of HSE06's gap. In our tests on 35 oxides of early transition metals to which it gave over 4 eV, HSE06's gap was always wider than the measured one, mostly an edge of absorption, by 1.0 eV on average.", "Coordinates of k are in the reciprocal axes of the conventional cell.", "The remaining notes are on the crystal's structure and ground state.", "In a wide-gap oxide of Ti, V, Nb, Ta, Mo or W, the gap in r²SCAN+rVV10 is typically 0 to 15% below the measured edge of absorption, by our tests."], "values": {"refractive_index_at_long_wavelengths": 1.76, "electronic_permittivity": 3.09, "refractive_index_at_589_nm": 1.79, "refractive_index_at_589_nm_by_polarisation": {"along a": 1.74, "along b": 1.76, "along c": 1.86}, "birefringence_at_long_wavelengths": 0.099, "birefringence_at_589_nm": 0.119, "abbe_number": 37, "onset_of_direct_absorption_at_1_per_μm_eV": 4.85, "onset_above_band_gap_eV": 0.0, "onset_of_direct_absorption_at_10_per_μm_eV": 5.55, "direct_absorption_at_589_nm_per_μm": 0, "efficiency_of_an_ideal_solar_cell_0.5_μm_thick_by_direct_absorption_percent": 0.0}, "structure": {"cell": {"a": 8.191, "b": 5.57, "c": 5.6}, "sites": [["Ta", "4c", 0, 0.2239, 0.25], ["O", "4a", 0, 0, 0], ["F", "4b", 0, 0.5, 0], ["F", "8g", 0.2245, 0.2899, 0.25]], "relaxed_in": "r²SCAN+rVV10", "starting_structure": "a calculated one from the Open Quantum Materials Database"}, "ground_state": {"method": "r²SCAN+rVV10", "program": "dft", "energy_above_hull_meV_per_atom": 0, "magnetic_order": "none"}, "notes_on_the_results": {"notes": ["Every transition is moved up by 1.07 eV, which makes the least direct gap 4.85 eV, as in HSE06. That is also its band gap.", "The transition across r²SCAN+rVV10's least direct gap, at the zone-boundary point k = (1, 0, 0), is allowed: its Kane energy 2|p|²/m is 1.91 eV, as a mean over polarisations (0.00 along a, 0.00 along b and 5.7 along c).", "Some polarisation reaches 1 per μm at 4.85 eV, and at 6.19 eV all of them do, a spread of 1.34 eV. By axis, it is first reached at 6.19 eV along a, 6.05 eV along b and 4.85 eV along c.", "Up to 12 eV, the mean ε₂, smoothed, has peaks of 1.1 at 6.0 eV, 4.8 at 7.3 eV, 4.2 at 8.0 eV and 2.1 at 9.7 eV.", "The mean indices, the absorption, its onsets and the efficiency are from n and k averaged over the three principal polarisations, whose permittivities are the eigenvalues of the complex tensor. The electronic permittivity is the mean of those eigenvalues in the static limit, and so needn't be the mean index squared."]}, "run_times": {"this_property": ["HSE06 single point (10 atoms, 48 k-points): 7 s on 16 vCPUs (AMD EPYC).", "r²SCAN+rVV10 single point with independent-particle optics, 2 runs (10 atoms, 128 k-points): 9 s (1 k-point for the optics, 28 empty bands) and 2.0 min (39 empty bands) on 4 vCPUs (AMD EPYC).", "Together these used 10 vCPU-minutes."]}}